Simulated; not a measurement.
{"property": "capture of carriers at a defect's level", "host": "wurtzite AlN", "formula": "AlN", "space_group": "P6_3mc", "defect": "Ga on a site of Al next to a vacancy of Al", "symbol": "Ga_Al–v_Al", "level": "(-2/-3)", "series": ["Capture at the levels of Ga_Al–v_Al in wurtzite AlN", "Capture at the (-2/-3) level of Ga_Al in wurtzite AlN, alone and with a neighbouring defect", "Capture at the (-2/-3) level of v_Al in wurtzite AlN, alone and with a neighbouring defect"], "method": "Every value is calculated by DFT, and not measured, in our plane-wave PAW DFT code. Each is under its method's name: the screened hybrid HSE06; DD-r²SCAN, which is r²SCAN with a share of 1/ε∞ = 0.236 of unscreened exact exchange; the middle-range hybrid HISS; or plain r²SCAN, whose gap is too narrow. The cell has 160 sites, on r²SCAN's lattice, with one mean-value k-point and smooth cutoffs centred on 480 eV (HSE06 and HISS) and 510 eV (DD-r²SCAN and r²SCAN). Each charge's start came from a search of many sites, shapes and spins in r²SCAN and HSE06, on an earlier build. HSE06 relaxed those starts. To find two states that a downhill path joins, one charge's structure is then given the other charge and relaxed. Each method relaxed both states at those spins, and followed each along the line through the minima, with closed shells kept unpolarised. Lower electronic states were searched for at both minima's structures, and not at the other points. The points take a looser SCF tolerance than the default, which moved a test's energy by under 0.2 meV. Where the carrier leaves its orbital on the defect, the difference of the two curves is extended as a straight line. Levels have Kumagai and Oba's correction (Phys. Rev. B 89, 195205), and count from that method's own band edges. The ions beyond the cell are added, as a second vibration that a point charge displaces, to the relaxation energies, Huang–Rhys factors, light, barriers and cross-sections. Cross-sections follow Alkauskas, Yan and Van de Walle (Phys. Rev. B 90, 075202), on each method's anharmonic curves. All take HSE06's electron–phonon coupling with the bands within 26 meV of the edge, uncorrected for the cell's charge, and a point charge's Sommerfeld factor at HSE06's harmonic mean mass. That analysis is by our own code. There is no spin–orbit coupling, dispersion term, vibrational entropy or narrowing of the gap by vibrations.", "lab_check": {"result": "This kind missed most of the marks that were set before it was compared with measurements. Only its levels passed. The figures are HSE06's, mostly for Si, Ge and GaN, and no gate oxide or silicon nitride was checked.", "levels": "Passed in HSE06 and DD-r²SCAN, and missed in the other two. 55 of 57 were found, and missed by 0.13 eV on average (10% of the gap), and by up to 0.67. DD-r²SCAN's missed by 0.13, HISS's by 0.18 and r²SCAN's by 0.28. Differences within a host missed by 0.14 eV, which is 90% of their mean size, though those over 0.2 eV had the right sign in 93% of pairs. The only three in oxides (Ga₂O₃ and ZnO) were all about 0.4 eV too shallow (34 to 71% of their depth). HSE06's gaps of GaN and AlN are 8% too narrow, and the other hybrids' 5 to 16% too wide. Oxides' gaps may be further off.", "relaxation_energies": "Missed. 20 were too large by 0.17 eV on average (53% of the measured mean), as an offset and not a factor, and the other hybrids' were larger still. In GaN about 0.07 eV of that comes from how the measured ones are defined. Changes within a host were good to 28%, and those over 0.1 eV had the right sign in 96% of pairs. Ten phonon energies were 37% too low, largely as they leave out the ions beyond the cell.", "light": "Missed. All 16 energies were too low, by 0.45 eV on average (17%; DD-r²SCAN's missed by 12% and HISS's by 11%) and by up to 1.3 in ZnO, though changes over 0.2 eV within a host all had the right sign. Ten widths in GaN were within 11% on average, but their order was unreliable.", "cross_sections": "Missed badly. 30 of 44 got a value. The 16 that release under three times their relaxation energy were off by a median factor of 10, and by up to 10⁵. The other 14 were off by a median factor of about 6,000, and by up to 10¹⁰ or more, nearly all too low, as were all 7 at attractive centres.", "barriers": "Missed. The cross-sections' own had a value for only 11, which missed by 0.02 eV on average, or as much as their size. Of the 16 classical barriers on the curves, 8 were under 0.1 eV, and the rest were 0.12 to 2.3 eV. So a high barrier or a small cross-section here doesn't show that the real capture is slow."}, "known_error": "A random sample, of 69 levels of 25 defects, was repeated in HSE06 in a cell about twice as large, at one k-point. In gaps over 2 eV the levels moved by 0.3% of the gap on average, the relaxation energies by 1.5% of their mean and the barriers by 5% of theirs. In narrower gaps those were 1.3%, 7% and 27%, the last mostly in a few cases. Cross-sections typically moved under twofold, but at worst by over 10⁵ (in Ge). By the later, fuller set of those repeats, about one in nine distances between the minima, and one in seven Huang–Rhys factors, moved by 10% or more. Searching 26 crossings in all coordinates changed their barriers by about 20% of their mean, and lowered 5 by over 0.1 eV. In a small cell, VASP's HSE06 repeated 172 sums of the two relaxation energies to 0.3% of their mean in the wider gaps, and to 0.5% in the narrower. In one more it ended in another electronic state, and was 55% higher. A barrier that rests on an extended curve is rough. Searching 61 defects again, with three times the random moves, found a lower state at 7 of their 183 stable charges (4%).", "definitions": "Q is the mass-weighted distance along the straight line from the higher charge's minimum (x = 0) to the lower's (x = 1). A charge's relaxation energy is its energy at the other's structure above its own minimum. Its phonon energy is from the cell's curvature along Q about that minimum, and its Huang–Rhys factor counts the phonons in its relaxation. A barrier on the curves is the least classical energy at which the two states meet, with the carrier at its band's edge. Tunnelling or a crossing off the line can make a real activation energy far lower, and a repulsive centre's field adds to it. Marcus's is (released − λ)²/4λ, for the mean relaxation energy λ, where the two are within twofold. A capture is inverted if it releases more than the final charge's relaxation energy. Light's energies are vertical ones, between the level and that band's edge. They're given where they lie in the gap and both charges keep the carrier on the defect, and don't show that it glows. A width is at half height, for a Gaussian. It takes one vibration along the line for all those in the cell, and so is narrower than they would give wherever soft and stiff ones both take part. A cross-section is for direct capture by many phonons alone, into one final structure, and is the coefficient over √(3kT/m), with the density-of-states mass. It leaves out capture through excited or hydrogen-like states, other vibrations, Auger capture and light, so a real one can be far larger. The carrier is taken to be in its band, though many oxides trap holes by themselves. A host's atom between the sites, with an empty site beside it, has sometimes just swung aside by about 1 Å, with its bonds whole. A small v is a vacancy.", "notes_with_values_in_HSE06_unless_they_name_another_method": ["Some of these results are doubtful; see the notes after them."], "band_gap_eV": {"HSE06": 5.59, "DD-r²SCAN": 6.65, "HISS": 6.62, "r²SCAN": 4.91}, "level_above_valence_band_eV": {"HSE06": 2.84, "DD-r²SCAN": 3.41, "HISS": 3.36, "r²SCAN": 2.38}, "distance_between_the_minima_u½Å": {"HSE06": 1.63, "DD-r²SCAN": 1.63, "HISS": 1.62, "r²SCAN": 1.47}, "longest_move_of_an_atom_Å": {"HSE06": 0.14, "DD-r²SCAN": 0.14, "HISS": 0.13, "r²SCAN": 0.14}, "part_of_each_relaxation_energy_from_ions_beyond_the_cell_eV": 0.2, "states": [{"charge": -2, "net_spin_μB": 1, "structure_in_HSE06": "One Ga lies on a 4-fold site of Al, with 4 N at 1.91 to 1.95 Å. A 4-fold site of Al is empty, 3.06 Å from the Ga.", "relaxation_energy_eV": {"HSE06": 0.69, "DD-r²SCAN": 0.8, "HISS": 0.86, "r²SCAN": 0.5}, "phonon_energy_meV": {"HSE06": 41, "DD-r²SCAN": 44, "HISS": 46, "r²SCAN": 38}, "Huang_Rhys_factor": {"HSE06": 14.0, "DD-r²SCAN": 15.0, "HISS": 16.0, "r²SCAN": 9.6}}, {"charge": -3, "net_spin_μB": 0, "structure_in_HSE06": "One Ga lies on a 4-fold site of Al, with 4 N at 1.85 to 1.99 Å. A 4-fold site of Al is empty, 2.96 Å from the Ga.", "relaxation_energy_eV": {"HSE06": 0.8, "DD-r²SCAN": 0.86, "HISS": 0.9, "r²SCAN": 0.67}, "phonon_energy_meV": {"HSE06": 45, "DD-r²SCAN": 46, "HISS": 48, "r²SCAN": 44}, "Huang_Rhys_factor": {"HSE06": 15.0, "DD-r²SCAN": 16.0, "HISS": 16.0, "r²SCAN": 13.0}}], "electron_capture": {"reaction": "Ga_Al–v_Al(-2) + e⁻ → Ga_Al–v_Al(-3)", "centre": "repulsive", "energy_released_eV": {"HSE06": 2.75, "DD-r²SCAN": 3.23, "HISS": 3.26, "r²SCAN": 2.53}, "Marcus's_barrier_eV": {"HSE06": 1.36, "DD-r²SCAN": 1.75, "HISS": 1.62, "r²SCAN": 1.62}, "emitted_light_eV": {"HSE06": 1.95, "DD-r²SCAN": 2.38, "HISS": 2.36, "r²SCAN": 1.86}, "its_width_at_0_K_eV": {"HSE06": 0.52, "DD-r²SCAN": 0.54, "HISS": 0.55, "r²SCAN": 0.5}, "absorbed_light_that_frees_the_carrier_eV": {"HSE06": 3.44, "DD-r²SCAN": 4.03, "HISS": 4.12, "r²SCAN": 3.03}, "doubts_on_the_cross_section": "In HSE06 the capture releases over three times its relaxation energy, where one vibration gives far too little, and other routes usually take over. The coupling along the line is very weak, as it is where symmetry forbids it, so other vibrations, or a band just past the edge, may carry the capture.", "direct_multiphonon_cross_section_at_300_K_cm²": {"HSE06": "under 1e-24", "DD-r²SCAN": "under 1e-24", "HISS": "under 1e-24", "r²SCAN": "under 1e-24"}, "in_HSE06": {"coupling_eV_per_u½Å": 0.0032, "coupling_taken_at": "Ga_Al–v_Al(-3)", "Sommerfeld_factor_at_300_K": 0.00012}}, "hole_capture": {"reaction": "Ga_Al–v_Al(-3) + h⁺ → Ga_Al–v_Al(-2)", "centre": "attractive", "energy_released_eV": {"HSE06": 2.84, "DD-r²SCAN": 3.41, "HISS": 3.36, "r²SCAN": 2.38}, "barrier_rests_on_an_extended_curve_in": "DD-r²SCAN and HISS", "barrier_on_the_curves_eV": {"HSE06": "not found, as too few points count", "DD-r²SCAN": "over 2.5", "r²SCAN": "not found, as too few points count"}, "Marcus's_barrier_eV": {"HSE06": 1.47, "DD-r²SCAN": 2.02, "HISS": 1.75, "r²SCAN": 1.38}, "emitted_light_eV": {"HSE06": 2.15, "DD-r²SCAN": 2.62, "HISS": 2.5, "r²SCAN": 1.88}, "its_width_at_0_K_eV": {"HSE06": 0.44, "DD-r²SCAN": 0.5, "HISS": 0.53, "r²SCAN": 0.4}, "absorbed_light_that_frees_the_carrier_eV": {"HSE06": 3.64, "DD-r²SCAN": 4.27, "HISS": 4.25, "r²SCAN": 3.05}, "doubts_on_the_cross_section": "An attractive centre often captures much faster through its hydrogen-like states.", "direct_multiphonon_cross_section_at_300_K_cm²": {"DD-r²SCAN": "under 1e-24", "HISS": "under 1e-24"}, "in_HSE06": {"coupling_eV_per_u½Å": 0.023, "coupling_taken_at": "Ga_Al–v_Al(-2)", "Sommerfeld_factor_at_300_K": 47.0}}, "agreement_between_methods": {"the_level_lies": {"in the gap's upper half": "HSE06, DD-r²SCAN and HISS", "in the gap's lower half": "r²SCAN"}, "the_lower_barrier_on_the_curves_is": {"the electron's": "DD-r²SCAN and HISS"}, "the_electron's_capture_is": {"inverted": "HSE06, DD-r²SCAN, HISS and r²SCAN"}, "the_hole's_capture_is": {"inverted": "HSE06, DD-r²SCAN, HISS and r²SCAN"}, "range_of_λ_among_the_hybrids_as_percent_of_its_mean": 16}, "atoms_in_HSE06": {"orbital_that_takes_the_carrier": "By Löwdin's projections at x = 0.5 and one k-point, which can make like atoms differ, it has 68% on N2 (mostly p), and 2% on the half of the atoms that is furthest from the defect.", "bonds_and_near_distances_that_change_most_Å_from_-2_to_-3": ["N7–Al3 2.599 → 2.347", "N7–N5 3.494 → 3.621", "N6–N7 3.496 → 3.617", "Al3–N8 1.994 → 2.077", "Al2–N2 1.861 → 1.781", "N2–Al1 1.861 → 1.782", "N2–Ga1 1.920 → 1.848", "N2–N7 3.489 → 3.531", "N4–Ga1 1.953 → 1.994"], "shortest_distances_between_a_vacancy's_neighbours_Å": ["N–N 3.48 → 3.45 (3.11 in the perfect crystal)", "N–N 3.45 → 3.48 (3.11 in the perfect crystal)", "N–N 3.48 → 3.46 (3.11 in the perfect crystal)", "N–N 3.49 → 3.53 (3.07 in the perfect crystal)", "N–N 3.50 → 3.62 (3.07 in the perfect crystal)", "N–N 3.49 → 3.62 (3.07 in the perfect crystal)"], "columns": "atom | place at x = 0, in Å from the defect's middle | move to x = 1, in Å | moments at x = 0 and 1, in μB | Bader charges likewise", "nearest_atoms": ["Ga1 | -0.76 -0.44 -1.25 | -0.01 0.00 0.12 | 0.03 0.00 | 1.69 1.67", "N1 | 0.81 0.47 -1.85 | -0.01 0.00 0.01 | 0.01 0.00 | -2.26 -2.29", "N2 | -1.01 -0.58 0.64 | 0.06 0.03 0.06 | 0.72 0.00 | -1.59 -2.17", "N3 | -2.38 0.46 -1.85 | 0.00 0.00 0.00 | 0.01 0.00 | -2.29 -2.31", "N4 | -0.79 -2.30 -1.85 | 0.00 0.00 0.00 | 0.01 0.00 | -2.29 -2.32", "N5 | 0.74 2.42 0.62 | 0.02 0.03 0.00 | 0.02 0.00 | -2.40 -2.42", "N6 | 2.47 -0.57 0.61 | 0.03 0.00 0.00 | 0.03 0.00 | -2.40 -2.42", "N7 | 0.74 0.43 3.49 | 0.02 0.01 0.14 | 0.02 0.00 | -2.42 -2.44", "Al1 | -2.38 0.49 1.30 | 0.05 -0.06 -0.04 | 0.03 0.00 | 2.48 2.48", "Al2 | -0.77 -2.31 1.30 | -0.03 0.07 -0.04 | 0.03 0.00 | 2.48 2.48", "Al3 | 0.76 0.44 6.08 | 0.00 0.00 -0.11 | 0.00 0.00 | 2.49 2.49", "N8 | 0.76 0.44 8.08 | 0.00 0.00 -0.03 | 0.00 0.00 | -2.48 -2.47"]}, "curves_in_HSE06": {"columns": "x | Q in u½Å | the cell's energy in eV above its own minimum, of Ga_Al–v_Al(-2) | of Ga_Al–v_Al(-3). Brackets mark a point that the curve leaves out, as one charge's electrons are changing their state there or before it, and a dash one that wasn't obtained.", "points": ["-2.16 | -3.51 | 2.599 | 5.595", "-1.59 | -2.58 | 1.400 | 3.813", "-1.04 | -1.70 | 0.602 | 2.417", "-0.51 | -0.83 | 0.144 | 1.348", "0.00 | 0.00 | 0.000 | 0.601", "0.25 | 0.41 | 0.033 | 0.341", "0.50 | 0.81 | 0.132 | 0.153", "0.75 | 1.22 | 0.289 | 0.039", "1.00 | 1.63 | 0.489 | 0.000", "1.48 | 2.40 | (0.791) | 0.146", "1.96 | 3.19 | – | 0.613", "2.43 | 3.96 | – | 1.420", "2.90 | 4.72 | – | 2.631"]}, "host_crystal": {"primitive_cell_Å": ["3.1071 0.0000 0.0000", "-1.5536 2.6908 0.0000", "0.0000 0.0000 4.9789"], "supercell_matrix": [[-4, 0, 0], [1, -2, 2], [2, 5, 0]], "nearest_image_Å": 12.4, "means_over_directions_in_r²SCAN": {"optical_permittivity": 4.24, "static_permittivity": 8.23, "mean_longitudinal_optical_phonon_meV": 113}, "masses_of_one_band_and_valley_in_HSE06": {"electron": {"density_of_states": 0.3, "harmonic_mean": 0.3}, "hole": {"density_of_states": 1.6, "harmonic_mean": 0.64}}}, "notes_on_the_results": {"notes_with_values_in_HSE06_unless_they_name_another_method": ["This Ga_Al–v_Al(-2) lies 0.04 eV above the lowest that was found at that charge. The level between the two charges' lowest states is at 2.88 eV from the valence band's edge.", "In r²SCAN the carrier moves to other atoms on the way to the valence band, and the curves follow it. Its first orbital might give a lower barrier."]}, "run_times": ["HSE06 relaxation and search for lower electronic states in our DFT code, 3 runs (159 atoms): 22 to 25 s each on one H100.", "HSE06 in our DFT code: both charges' relaxations, the points of both curves, and the searches for lower electronic states (159 atoms): 134 s on one H100.", "HSE06 relaxation of the perfect supercell, and band edges in the primitive cell, in our DFT code (160 atoms): 16 s on one H200.", "HSE06 electron–phonon couplings with the band edges in our DFT code (159 atoms): 78 s on one H100.", "DD-r²SCAN in our DFT code: both charges' relaxations, the points of both curves, and the searches for lower electronic states (159 atoms): 128 s on one H100.", "DD-r²SCAN relaxation of the perfect supercell, and band edges in the primitive cell, in our DFT code (160 atoms): 17 s on one H200.", "HISS in our DFT code: both charges' relaxations, the points of both curves, and the searches for lower electronic states (159 atoms): 161 s on one H100.", "HISS relaxation of the perfect supercell, and band edges in the primitive cell, in our DFT code (160 atoms): 34 s on one H200.", "r²SCAN in our DFT code: both charges' relaxations, the points of both curves, and the searches for lower electronic states (159 atoms): 537 s on 32 vCPUs (AMD EPYC 9755).", "r²SCAN relaxation of the perfect supercell, and band edges in the primitive cell, in our DFT code (160 atoms): 12 s on one H200."]}